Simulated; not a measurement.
{"formula": "La3Cu4Ge4", "space_group": "Immm", "property": "plasma frequency and Fermi velocity", "method": {"name": "r²SCAN", "program": "The DFT code and BoltzTraP2 26.3.1", "known_error": "In our tests on 28 metals, its plasma frequencies missed the measured ones by 13% in the median and were mostly too high, most of all in the magnets Fe and FeSn, at 1.7 and 2.6 times the measured."}, "notes": ["BoltzTraP2 interpolated the bands from 1149 irreducible k-points. The sums over the Fermi surface are at 300 K, without spin–orbit coupling. The plasma frequency is Drude's, unscreened. All electrons are taken to have one mean free path λ, which isn't calculated. Correlations that make electrons heavier are left out."], "values": {"plasma_frequency_eV": 3.06, "rms_fermi_velocity_1e5_m_per_s": 4.41, "resistivity_times_mean_free_path_1e-16_ohm_m2": 25.0, "lowest_plasma_frequency_eV": 2.38, "highest_plasma_frequency_eV": 3.38, "resistivity_times_mean_free_path_along_best_axis_1e-16_ohm_m2": 20.3, "resistivity_times_mean_free_path_along_worst_axis_1e-16_ohm_m2": 43.3}, "structure": {"cell": {"a": 4.286, "b": 4.255, "c": 24.399}, "sites": [["La", "2a", 0, 0, 0], ["La", "4j", 0.5, 0, 0.3467], ["Cu", "4i", 0, 0, 0.2499], ["Cu", "4j", 0.5, 0, 0.0972], ["Ge", "4i", 0, 0, 0.4478], ["Ge", "4j", 0.5, 0, 0.1964]], "relaxed_in": "r²SCAN", "starting_structure": "a calculated one from the Open Quantum Materials Database"}, "ground_state": {"method": "r²SCAN", "program": "dft", "energy_above_hull_meV_per_atom": 0, "magnetic_order": "none"}, "notes_on_the_results": {"notes": ["The plasma frequency is 3.38 eV along b, 3.31 along a and 2.38 along c, with a root mean square of 3.06. On their own k-mesh, these sums have 0.37 states per eV and atom at the Fermi level.", "The resistivity times λ is 20.3 × 10⁻¹⁶ Ω m² along a, 20.9 along b and 43.3 along c, with a harmonic mean of 25.0."]}, "run_times": {"this_property": ["r²SCAN single point with band energies, 7 runs (11 atoms, 200 k-points): from 10 s (bands at 75 k-points) to 40 s (bands at 1,149 k-points) on 16 vCPUs (AMD EPYC), summing to 2.9 min.", "BoltzTraP2, band interpolation and Boltzmann transport, 4 runs (11 atoms, 6 bands): from 3 s (75 irreducible k-points) to 8 s (1,149 irreducible k-points) on 4 vCPUs (AMD EPYC), summing to 19 s.", "Together these used 47 vCPU-minutes."]}}